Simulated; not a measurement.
{"formula": "Sc3Cu3Sb4", "space_group": "I-43d", "property": "effective masses", "method": {"name": "r²SCAN without spin–orbit coupling or phonons, as the bare bands' conductivity masses, averaged over each edge's carriers at 300 K", "program": "The DFT code and BoltzTraP2 26.3.1", "known_error": "In our tests against HSE06 with spin–orbit coupling, r²SCAN's mean masses were 8% off for the electrons of 12 semiconductors and 13% off for the holes of nine, which were mostly too light."}, "notes": ["The distance to the next band is the least at one k-point, among the states within 0.1 eV of the edge.", "Spin–orbit coupling on its heavy atoms can change the masses markedly.", "Spin–orbit coupling splits a degenerate valence top, and in our tests on nine cubic crystals made the holes' density-of-states mass 1.8 times lighter.", "Coordinates of k are in the reciprocal axes of the conventional cell."], "caution": "The crystal's structure or ground state is in some doubt; see the notes after the results.", "values": {"electron_mass_mₑ": 0.38, "electron_density_of_states_mass_mₑ": 0.56, "effective_density_of_conduction_states_at_300_K_per_cm3": 1.1e+19, "conduction_bottom_at": "Γ", "distance_to_the_next_conduction_band_eV": 0.0, "hole_mass_mₑ": 1.1, "hole_density_of_states_mass_mₑ": 4.9, "effective_density_of_valence_states_at_300_K_per_cm3": 2.7e+20, "valence_top_at": "near k = (0.24, 0.05, 0)", "distance_to_the_next_valence_band_eV": 0.0}, "structure": {"cell": {"a": 9.282}, "sites": [["Sc", "12a", 0.375, 0, 0.25], ["Cu", "12b", 0.875, 0, 0.25], ["Sb", "16c", 0.0791, 0.0791, 0.0791]], "relaxed_in": "r²SCAN", "starting_structure": "a calculated one from the Alexandria database"}, "ground_state": {"method": "r²SCAN", "program": "dft", "energy_above_hull_meV_per_atom": 50, "magnetic_order": "none"}, "notes_on_the_results": {"notes": ["Two bands meet at the conduction bottom, to within 5 meV.", "Two bands meet at the valence top, to within 5 meV.", "The remaining notes are on the crystal's structure and ground state.", "The ground state's band edges weren't searched for again with spin–orbit coupling, so its gap with that may be too wide.", "In r²SCAN, a gap as narrow as this crystal's is often half the real one, or less."]}, "run_times": {"this_property": ["r²SCAN single point with band energies, 2 runs (20 atoms, 4×4×4 k-mesh): 16 s (bands at 1 k-point) and 22 s (bands at 10 k-points) on 4 vCPUs (AMD EPYC).", "r²SCAN single point with band energies, 5 runs (20 atoms, 4×4×4 k-mesh): from 25 s (bands at 59 k-points) to 2.1 min (bands at 320 k-points) on 16 vCPUs (AMD EPYC), summing to 5.7 min.", "BoltzTraP2, band interpolation and Boltzmann transport (20 atoms, 5 bands, 290 irreducible k-points): 7 s on 4 vCPUs (AMD EPYC).", "Together these used 95 vCPU-minutes."]}}